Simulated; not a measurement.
{"formula": "Sc6CS3", "space_group": "P2_1/c", "property": "orbital make-up of the electronic states", "method": {"name": "r²SCAN, with Löwdin's projections of the states", "program": "our DFT code", "known_error": "In our tests on 61 crystals, our DFT code and VASP agreed within 0.05 eV on a centre and 1 point on a share nine times in ten, but another choice of orbitals often changes a share by 10 to 60% of itself, and typically moves a centre by 0.1 eV, or by 0.3 for an early metal's d and 0.7 for a metal's p."}, "notes": ["Our DFT code projects the states on free atoms' orbitals, made orthogonal by Löwdin's method, and our own script averages over energy, so counts and shares are approximate.", "A shell's centre is the mean energy of the middle 80% of its filled states, over all its element's atoms, and its marks are the means around their 10% and 90% points. Its count includes its share of the bonds, so a formally empty shell has one too.", "Energies are from the Fermi level, and states are counted down to −17 eV. A shell may have gaps between its marks, so its centre is a mean and needn't be a level. Weight in a distant band can pull a mark far out, and the centre too.", "Densities of states are of both spins, and are converged to about 5%, except beside narrow peaks and in dips. Those at the Fermi level are averaged over about 0.1 eV, so beside a steep edge they take in its tail.", "The rest of the states lies in shells that aren't named, such as most elements' outer s, or in no orbital, as between the atoms. Most metals' empty p shells aren't projected on, so their neighbours' counts and shares take in part of that weight.", "The d shell of Sc is wide enough to take in part of the neighbours' states, so its weight in the filled states and at the Fermi level can be too high."], "values": {"filled_shells": {"Sc 3d": {"electrons_per_atom": 1.9, "centre_eV": -2.24, "lower_mark_eV": -7.7, "upper_mark_eV": -0.2}, "C 2p": {"electrons_per_atom": 3.5, "centre_eV": -2.66, "lower_mark_eV": -3.7, "upper_mark_eV": -2.1}, "S 3p": {"electrons_per_atom": 4.7, "centre_eV": -5.34, "lower_mark_eV": -6.4, "upper_mark_eV": -4.1}}, "states_at_the_fermi_level_per_eV_per_atom": 0.69, "mean_states_per_eV_per_atom_in_ranges_from_the_fermi_level": {"−1.5 to 0 eV": 0.53, "−0.3 to 0 eV": 0.67, "0 to 0.3 eV": 0.66, "0 to 1.5 eV": 0.65}, "shares_at_the_fermi_level_percent": {"Sc 3d": 84, "S 3p": 3, "C 2p": 2, "the rest": 11}, "states_at_the_fermi_level_per_eV_per_atom_of_its_element": {"Sc 3d": 0.96, "C 2p": 0.13, "S 3p": 0.061}}, "structure": {"cell": {"a": 5.895, "b": 6.672, "c": 10.396, "beta": 119.77}, "sites": [["Sc", "4e", 0.0936, 0.2055, 0.4367], ["Sc", "4e", 0.2455, 0.6668, 0.4205], ["Sc", "4e", 0.3869, 0.026, 0.2271], ["C", "2a", 0, 0, 0], ["S", "2d", 0.5, 0, 0.5], ["S", "4e", 0.1654, 0.1206, 0.7186]], "relaxed_in": "r²SCAN", "starting_structure": "a calculated one from the Alexandria database"}, "ground_state": {"method": "r²SCAN", "program": "our DFT code", "energy_above_hull_meV_per_atom": 123, "magnetic_order": "none"}, "notes_on_the_results": {"notes": ["Within 1.5 eV of the Fermi level the density of states, per eV and atom and averaged over about 0.1 eV, is highest (0.85) at −0.65 eV. Unaveraged, it is under 0.002, as in a gap or a very light band, from about −2.12 to −1.37 eV."]}, "run_times": {"this_property": ["Our DFT code, r²SCAN single point with density of states (20 atoms, 144 k-points, 880-point k-mesh for the density of states): 98 s on 16 vCPUs (Intel Xeon)."]}}